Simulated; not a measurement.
{"material": "P6₃/mmc Cr₂AlC(0001) on Fm-3m ScSe(100)", "family": "joints between two conductors", "design": {"substrate": "ScSe", "film": "Cr2AlC", "fit": 1}, "method": "One abrupt interface between two stoichiometric slabs in vacuum, at 0 K, with the film strained to the substrate. Indices are on the axes of each space group's standard setting. Each crystal was relaxed beforehand in r²SCAN+rVV10 in VASP. The learned potential PET-MAD ranked its faces and endings, and with D3 chose the arrangement, and but for magnetic metals and some other magnets set the film's thinning and inner displacements and each slab's far face, which DFT holds as they are. r²SCAN+rVV10 in our DFT code (PAW, 480 eV, dipole correction) relaxed up to 6 Å on each side of the interface, and the same atoms of each slab alone, for up to three pairs of endings. The values are those of the pair with the highest work of separation less the cost of its two cuts, which is the potential's less what the bare slabs gain in DFT.", "check_against_measurements": {"summary": "The works were compared with published values for 30 pairs. The 6 pairs of solid elements, whose values rest on estimated surface energies, were 0.27 J/m² off (root mean square), but the 24 of a metal on a carbide, nitride or boride, mostly measured as liquid drops and then raised by 28% (the median by which the solid metals' calculated surface energies exceed their liquids' measured surface tensions), were 1.3 J/m² too high on average, and their differences hardly beat predicting none (1.15 against 1.26 J/m²). The work functions of 41 faces, nearly all of elements, were 0.31 eV off, and 0.11 eV too low on average. Works between other compounds, and the distance, are unchecked. About a fifth of the library was added after this comparison: most of its magnets, ordered alloys and semimetals, every crystal of over 24 atoms, and those with Pr, Nd or a noble gas.", "properties": {"work of separation": {"bar": "missed, with an error in a change of 1.18 J/m², against a bar of 0.45 and 1.44 for predicting no change", "least_change_taken_as_resolved": "1.45 J/m²"}, "contact potential": {"bar": "missed, with an error in a change of 0.41 eV, against a bar of 0.30 and 0.82 for predicting no change", "least_change_taken_as_resolved": "0.45 eV"}}}, "warnings": ["Cr₂AlC is taken to have no magnetic order, and so has no spin here, whether or not r²SCAN would give it a moment.", "Nothing tests how far the two crystals would react in time, or whether this interface could be grown. Other faces, endings or oxygen contents can give very different values."], "substrate": {"formula": "ScSe", "space_group": "Fm-3m", "lattice_lengths_A": [5.454, 5.454, 5.454], "face": "(100)", "cells_in_the_ending": 1, "outer_planes_before_relaxing": "ScSe, ScSe at 2.7 Å", "on_the_relaxed_bare_face": "each element's outermost atom lies at a depth of 0.0 Å for Se and 0.5 Å for Sc", "bare_work_function_eV": 3.1}, "film": {"formula": "Cr2AlC", "space_group": "P6_3/mmc", "lattice_lengths_A": [2.824, 2.824, 12.603], "face": "(0001)", "cells_in_the_ending": 1, "outer_planes_before_relaxing": "Cr, C at 1.1 Å, Cr at 2.1 Å", "on_the_relaxed_bare_face": "each element's outermost atom lies at a depth of 0.0 Å for Cr, 1.0 Å for C and 4.2 Å for Al", "note": "The lattice lengths are the unstrained crystal's, and the bare levels the strained film's.", "bare_work_function_eV": 4.73}, "fit": "15 cells of Cr₂AlC(0001) on 7 of ScSe(100), with [1-210] along [01-3], in 104.1 Å² and 190 atoms; the film is strained by +2.2% and −1.7% in the plane and −0.3% along its normal", "values": {"work_of_separation_J_per_m2": 2.54, "shortest_distance_across_A": 2.44, "contact_potential_eV": 1.62}, "standard_errors": {}, "definitions": {"work_of_separation_J_per_m2": "The energy to part the interface into two relaxed slabs, with the film still strained.", "shortest_distance_across_A": "The shortest distance between an atom of the substrate and one of the film.", "contact_potential_eV": "The film's work function less the substrate's, on the bare faces that join."}, "search": ["the learned potential PET-MAD, with D3's dispersion, relaxed 32 placings of 2 pairs of endings, and has a work of separation of 2.39 J/m² for this one", "ScSe ends, before relaxing and in one cell of its face, in ScSe, ScSe at 2.7 Å", "Cr₂AlC ends, before relaxing and in one cell of its face, in Cr, C at 1.1 Å, Cr at 2.1 Å"], "other_endings": ["in the same DFT with Cr₂AlC ending in Al, Cr at 2.1 Å, which ranks 1.07 J/m² behind: contact potential +1.42 eV and work of separation 1.43 J/m², with a bare work function of 4.53 eV for Cr₂AlC and Al–Sc nearest across (its joined cell's furthest atom, of Sc, moved 0.71 Å)"], "bonding": "shortest distance across 2.44 Å (Cr–Se, the film's atom first); contacts within 1.17 times their covalent radii and 0.7 Å of both atoms' shortest: Cr–Se 14.4 per nm² at 2.44–3.01 Å, Cr–Sc 15.4 per nm² at 2.51–3.14 Å", "structure": {"cell_A": [[3.856, 7.713, 0.0], [-11.569, 3.856, 0.0], [0.0, 0.0, 38.4]], "symbols": "Sc Se Sc Se Sc Se Sc Se Sc Se Sc Se Sc Se Sc Se Sc Se Sc Se Sc Se Sc Se Sc Se Sc Se Sc Se Sc Se Sc Se Sc Se Sc Se Sc Se Sc Se Sc Se Sc Se Sc Se Sc Se Sc Se Sc Se Sc Se Sc Se Sc Se Sc Se Sc Se Sc Se Sc Se Sc Se Al Cr C Cr Al Cr C Cr Al Cr C Cr Al Cr C Cr Al Cr C Cr Al Cr C Cr Al Cr C Cr Al Cr C Cr Al Cr C Cr Al Cr C Cr Al Cr C Cr Al Cr C Cr Al Cr C Cr Al Cr C Cr Al Cr C Cr Al Cr C Cr Al Cr C Cr Al Cr C Cr Al Cr C Cr Al Cr C Cr Al Cr C Cr Al Cr C Cr Al Cr C Cr Al Cr C Cr Al Cr C Cr Al Cr C Cr Al Cr C Cr Al Cr C Cr Al Cr C Cr Al Cr C Cr", "substrate_atoms": 70, "positions_from_the_learned_potential_A": [[-7.71, 3.85, 7.57], [-5.79, 5.77, 7.21], [-5.79, 5.77, 9.99], [-7.72, 3.85, 10.13], [-7.71, 3.86, 12.78], [-5.78, 5.78, 12.78], [-5.78, 5.8, 15.48], [-7.71, 3.84, 15.47], [-7.79, 3.88, 18.15], [-5.81, 5.77, 18.13], [-7.71, 7.7, 7.57], [-5.79, 9.63, 7.21], [-5.79, 9.63, 9.99], [-7.72, 7.7, 10.13], [-7.71, 7.71, 12.78], [-5.78, 9.64, 12.78], [-5.79, 9.63, 15.63], [-7.72, 7.73, 15.47], [-7.74, 7.73, 18.14], [-5.76, 9.55, 18.42], [-3.86, 3.85, 7.57], [-1.93, 5.77, 7.21], [-1.93, 5.77, 9.99], [-3.86, 3.85, 10.13], [-3.86, 3.86, 12.78], [-1.93, 5.78, 12.78], [-1.94, 5.79, 15.49], [-3.86, 3.85, 15.49], [-3.87, 3.85, 18.28], [-1.87, 5.75, 18.17], [-3.86, 7.7, 7.57], [-1.93, 9.63, 7.21], [-1.93, 9.63, 9.99], [-3.86, 7.7, 10.13], [-3.86, 7.71, 12.78], [-5.78, 1.93, 12.78], [-1.92, 9.63, 15.56], [-3.86, 7.73, 15.45], [-3.84, 7.55, 18.12], [-2.04, 9.67, 18.34], [-7.71, 11.56, 7.57], [-9.64, 5.77, 7.21], [-9.64, 5.77, 9.99], [-7.72, 11.56, 10.13], [0.0, 0.0, 12.78], [-9.64, 5.78, 12.78], [-9.63, 5.79, 15.6], [-11.55, 3.86, 15.48], [-11.47, 3.94, 18.17], [-9.6, 5.83, 18.35], [-0.0, 3.85, 7.57], [1.93, 5.77, 7.21], [1.93, 5.77, 9.99], [-0.0, 3.85, 10.13], [-0.0, 3.86, 12.78], [1.93, 5.78, 12.78], [1.95, 5.82, 15.63], [0.02, 3.88, 15.48], [0.09, 3.86, 18.19], [1.95, 5.92, 18.46], [-0.0, 7.7, 7.57], [-1.93, 1.92, 7.21], [-1.93, 1.92, 9.99], [-0.0, 7.7, 10.13], [-0.0, 7.71, 12.78], [-1.93, 1.93, 12.78], [-1.91, 1.92, 15.46], [0.0, 7.71, 15.47], [-0.07, 7.8, 18.16], [-1.93, 1.92, 18.09], [-9.5, 6.53, 31.19], [-8.04, 5.84, 29.02], [-8.12, 7.47, 27.97], [-9.48, 6.53, 26.89], [-8.0, 5.85, 24.78], [-9.46, 6.53, 22.65], [-8.11, 7.47, 21.57], [-8.08, 5.83, 20.48], [-0.76, 2.41, 31.19], [0.7, 1.72, 29.02], [0.63, 3.36, 27.97], [-0.74, 2.41, 26.89], [0.74, 1.73, 24.79], [-0.72, 2.39, 22.7], [0.62, 3.37, 21.61], [0.71, 1.75, 20.51], [-5.13, 4.47, 31.19], [-3.67, 3.78, 29.02], [-3.75, 5.41, 27.97], [-5.11, 4.47, 26.89], [-3.65, 3.79, 24.8], [-5.16, 4.51, 22.72], [-3.74, 5.45, 21.67], [-3.68, 3.79, 20.79], [-7.96, 4.21, 31.19], [-6.5, 3.52, 29.02], [-6.57, 5.16, 27.97], [-7.93, 4.21, 26.89], [-6.48, 3.53, 24.79], [-7.93, 4.23, 22.66], [-6.59, 5.15, 21.54], [-6.45, 3.48, 20.55], [-10.79, 3.95, 31.19], [-9.32, 3.27, 29.02], [-9.4, 4.9, 27.97], [-10.76, 3.96, 26.89], [-9.29, 3.28, 24.79], [-10.76, 3.98, 22.67], [-9.41, 4.9, 21.57], [-9.33, 3.23, 20.53], [1.81, 7.55, 31.19], [3.27, 6.87, 29.02], [-0.66, 0.78, 27.97], [1.83, 7.55, 26.89], [3.31, 6.88, 24.79], [1.85, 7.58, 22.69], [-0.66, 0.79, 21.57], [3.24, 6.85, 20.59], [-3.59, 2.15, 31.19], [-2.12, 1.47, 29.02], [-2.2, 3.1, 27.97], [-3.56, 2.16, 26.89], [-2.09, 1.47, 24.81], [-3.55, 2.1, 22.74], [-2.19, 3.08, 21.69], [-2.14, 1.52, 20.5], [-2.56, 9.61, 31.19], [-1.1, 8.92, 29.02], [-5.03, 2.84, 27.97], [-2.54, 9.61, 26.89], [-1.07, 8.92, 24.8], [-2.55, 9.6, 22.71], [-5.04, 2.83, 21.72], [-1.07, 8.98, 20.55], [-5.39, 9.35, 31.19], [-3.92, 8.67, 29.02], [-4.0, 10.3, 27.97], [-5.36, 9.35, 26.89], [-3.9, 8.67, 24.8], [-5.36, 9.36, 22.7], [-4.0, 10.31, 21.62], [-3.93, 8.67, 20.57], [-8.21, 9.1, 31.19], [-6.75, 8.41, 29.02], [-6.83, 10.04, 27.97], [-8.19, 9.1, 26.89], [-6.72, 8.41, 24.79], [-8.18, 9.07, 22.71], [-6.85, 10.05, 21.64], [-6.73, 8.46, 20.56], [0.53, 4.98, 31.19], [1.99, 4.3, 29.02], [1.91, 5.93, 27.97], [0.55, 4.98, 26.89], [2.02, 4.29, 24.8], [0.55, 4.98, 22.72], [1.91, 5.92, 21.69], [1.98, 4.34, 20.55], [-1.02, 7.3, 31.19], [0.45, 6.61, 29.02], [0.37, 8.24, 27.97], [-0.99, 7.3, 26.89], [0.47, 6.62, 24.79], [-1.0, 7.32, 22.66], [0.38, 8.24, 21.59], [0.49, 6.6, 20.57], [-3.84, 7.04, 31.19], [-2.38, 6.35, 29.02], [-2.46, 7.98, 27.97], [-3.82, 7.04, 26.89], [-2.35, 6.38, 24.8], [-3.82, 7.06, 22.68], [-2.46, 7.99, 21.56], [-2.39, 6.32, 20.51], [-6.67, 6.78, 31.19], [-5.21, 6.1, 29.02], [-5.29, 7.73, 27.97], [-6.65, 6.78, 26.89], [-5.19, 6.12, 24.79], [-6.64, 6.78, 22.63], [-5.28, 7.73, 21.58], [-5.16, 6.07, 20.5], [-2.3, 4.73, 31.19], [-0.84, 4.04, 29.02], [-0.92, 5.67, 27.97], [-2.28, 4.73, 26.89], [-0.8, 4.04, 24.8], [-2.26, 4.78, 22.75], [-0.9, 5.7, 21.62], [-0.87, 4.06, 20.64]], "relaxed_positions_A": [[-7.71, 3.85, 7.57], [-5.79, 5.77, 7.21], [-5.79, 5.77, 9.99], [-7.72, 3.85, 10.13], [-7.71, 3.86, 12.78], [-5.78, 5.78, 12.78], [-5.82, 5.76, 15.57], [-7.73, 3.83, 15.46], [-7.77, 3.86, 18.13], [-5.82, 5.77, 18.18], [-7.71, 7.7, 7.57], [-5.79, 9.63, 7.21], [-5.79, 9.63, 9.99], [-7.72, 7.7, 10.13], [-7.71, 7.71, 12.78], [-5.78, 9.64, 12.78], [-5.77, 9.61, 15.79], [-7.71, 7.73, 15.47], [-7.75, 7.75, 18.13], [-5.73, 9.53, 18.5], [-3.86, 3.85, 7.57], [-1.93, 5.77, 7.21], [-1.93, 5.77, 9.99], [-3.86, 3.85, 10.13], [-3.86, 3.86, 12.78], [-1.93, 5.78, 12.78], [-1.91, 5.74, 15.64], [-3.87, 3.83, 15.49], [-3.92, 3.81, 18.27], [-1.85, 5.65, 18.29], [-3.86, 7.7, 7.57], [-1.93, 9.63, 7.21], [-1.93, 9.63, 9.99], [-3.86, 7.7, 10.13], [-3.86, 7.71, 12.78], [-5.78, 1.93, 12.78], [-1.96, 9.62, 15.73], [-3.86, 7.68, 15.46], [-3.8, 7.54, 18.13], [-2.06, 9.65, 18.43], [-7.71, 11.56, 7.57], [-9.64, 5.77, 7.21], [-9.64, 5.77, 9.99], [-7.72, 11.56, 10.13], [0.0, 0.0, 12.78], [-9.64, 5.78, 12.78], [-9.62, 5.79, 15.73], [-11.54, 3.84, 15.48], [-11.45, 3.91, 18.16], [-9.57, 5.82, 18.43], [-0.0, 3.85, 7.57], [1.93, 5.77, 7.21], [1.93, 5.77, 9.99], [-0.0, 3.85, 10.13], [0.0, 3.86, 12.78], [1.93, 5.78, 12.78], [1.94, 5.81, 15.76], [0.04, 3.87, 15.46], [0.14, 3.83, 18.12], [1.93, 5.94, 18.52], [-0.0, 7.7, 7.57], [-1.93, 1.92, 7.21], [-1.93, 1.92, 9.99], [-0.0, 7.7, 10.13], [0.0, 7.71, 12.78], [-1.93, 1.93, 12.78], [-1.88, 1.94, 15.55], [0.0, 7.71, 15.47], [-0.1, 7.79, 18.15], [-1.9, 1.91, 18.15], [-9.52, 6.55, 31.16], [-8.05, 5.86, 28.99], [-8.13, 7.49, 27.93], [-9.49, 6.55, 26.85], [-8.0, 5.86, 24.76], [-9.49, 6.54, 22.67], [-8.13, 7.49, 21.59], [-8.09, 5.86, 20.53], [-0.77, 2.43, 31.16], [0.69, 1.74, 28.99], [0.61, 3.38, 27.93], [-0.75, 2.43, 26.85], [0.74, 1.75, 24.77], [-0.74, 2.42, 22.68], [0.61, 3.39, 21.61], [0.7, 1.76, 20.55], [-5.14, 4.49, 31.16], [-3.68, 3.8, 28.99], [-3.76, 5.43, 27.93], [-5.12, 4.49, 26.85], [-3.65, 3.81, 24.78], [-5.16, 4.52, 22.73], [-3.76, 5.46, 21.66], [-3.68, 3.8, 20.77], [-7.97, 4.23, 31.16], [-6.51, 3.54, 28.99], [-6.59, 5.17, 27.93], [-7.95, 4.23, 26.85], [-6.49, 3.55, 24.78], [-7.96, 4.23, 22.66], [-6.6, 5.16, 21.55], [-6.46, 3.5, 20.58], [-10.8, 3.97, 31.16], [-9.34, 3.29, 28.99], [-9.42, 4.92, 27.93], [-10.78, 3.98, 26.85], [-9.3, 3.3, 24.77], [-10.78, 3.98, 22.68], [-9.42, 4.91, 21.58], [-9.35, 3.24, 20.57], [1.8, 7.57, 31.16], [3.26, 6.89, 28.99], [-0.68, 0.8, 27.93], [1.82, 7.57, 26.85], [3.31, 6.89, 24.78], [1.82, 7.58, 22.7], [-0.67, 0.8, 21.58], [3.23, 6.86, 20.61], [-3.6, 2.17, 31.16], [-2.14, 1.49, 28.99], [-2.22, 3.12, 27.93], [-3.58, 2.18, 26.85], [-2.08, 1.49, 24.79], [-3.57, 2.13, 22.74], [-2.2, 3.09, 21.67], [-2.14, 1.5, 20.54], [-2.57, 9.63, 31.16], [-1.11, 8.94, 28.99], [-5.05, 2.86, 27.93], [-2.55, 9.63, 26.85], [-1.07, 8.94, 24.79], [-2.56, 9.62, 22.72], [-5.04, 2.85, 21.72], [-1.1, 8.97, 20.59], [-5.4, 9.37, 31.16], [-3.94, 8.69, 28.99], [-4.02, 10.32, 27.93], [-5.38, 9.37, 26.85], [-3.9, 8.69, 24.78], [-5.38, 9.38, 22.71], [-4.01, 10.32, 21.63], [-3.94, 8.7, 20.57], [-8.23, 9.12, 31.16], [-6.77, 8.43, 28.99], [-6.85, 10.06, 27.93], [-8.21, 9.12, 26.85], [-6.72, 8.42, 24.78], [-8.2, 9.09, 22.72], [-6.86, 10.06, 21.65], [-6.75, 8.46, 20.59], [0.51, 5.0, 31.16], [1.97, 4.32, 28.99], [1.9, 5.95, 27.93], [0.53, 5.0, 26.85], [2.02, 4.31, 24.78], [0.52, 4.99, 22.73], [1.9, 5.92, 21.7], [1.97, 4.35, 20.58], [-1.03, 7.32, 31.16], [0.43, 6.63, 28.99], [0.35, 8.26, 27.93], [-1.01, 7.32, 26.85], [0.47, 6.64, 24.78], [-1.02, 7.33, 22.68], [0.37, 8.26, 21.6], [0.48, 6.61, 20.6], [-3.86, 7.06, 31.16], [-2.4, 6.37, 28.99], [-2.48, 8.0, 27.93], [-3.84, 7.06, 26.85], [-2.35, 6.39, 24.78], [-3.84, 7.08, 22.68], [-2.48, 8.0, 21.59], [-2.39, 6.35, 20.57], [-6.69, 6.8, 31.16], [-5.23, 6.12, 28.99], [-5.3, 7.75, 27.93], [-6.66, 6.8, 26.85], [-5.19, 6.13, 24.78], [-6.67, 6.79, 22.64], [-5.29, 7.74, 21.58], [-5.2, 6.09, 20.53], [-2.32, 4.75, 31.16], [-0.85, 4.06, 28.99], [-0.93, 5.69, 27.93], [-2.29, 4.75, 26.85], [-0.81, 4.05, 24.79], [-2.29, 4.77, 22.74], [-0.92, 5.7, 21.63], [-0.88, 4.08, 20.63]], "largest_force_eV_per_A": 0.061}, "run_times": ["structure search with the learned potential PET-MAD and D3 (190 atoms): 247 s on 16 vCPUs (AMD EPYC).", "r²SCAN+rVV10 relaxation of a slab in our DFT code, 5 runs (70 to 190 atoms): 38 to 636 s each on 16 vCPUs (AMD EPYC).", "r²SCAN+rVV10 single point of a slab in our DFT code, 5 runs (70 to 190 atoms): 30 to 929 s each on 16 vCPUs (AMD EPYC, Intel Xeon)."]}